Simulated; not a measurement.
{"material": "amorphous Zr₀.₈Al₀.₂O₁.₉ on 4H-SiC", "family": "amorphous insulators on GaN and silicon carbide", "design": {"channel": "4H-SiC", "host": "Zr", "guest": "Al", "share": 0.2, "nitrogen": 0}, "what": "one cell of amorphous Zr₀.₈Al₀.₂O₁.₉", "formula": "Al8Zr32O76", "method": "Quenched from the melt with the learned potential PET-MAD, which also gave the vibrations, and relaxed with its cell in r²SCAN (our DFT code). The gap with vibrations is from one snapshot, so its difference from the gap at rest is noisy. A gap is at Γ. It passes over one filled level for every 20 anions, and up to as many empty ones that are spread over fewer than ten atoms. The optical permittivity is from r²SCAN in VASP.", "check_against_measurements": {"summary": "Barriers for holes were compared with 18 photoemission values from three groups, mostly of simple oxides on GaN. A change of insulator within one group's values was 0.63 eV off, against 1.03 eV for predicting no change, but among the metal oxides alone it was hardly better than predicting no change. Barriers for electrons failed the same check (1.6 eV off, no better than no change), and oxynitrides, the interface's own dipole and the other properties are unchecked.", "properties": {"barrier for holes": {"bar": "missed, with an error in a change of 0.63 eV, where 0.5 was allowed and predicting no change gives 1.03", "least_change_taken_as_resolved": "0.65 eV"}}, "failed": {"barrier for electrons": "an error in a change of 1.63 eV, against a bar of 0.50 and 1.60 for predicting no change"}}, "known_limit": "Against 12 measured cases on GaN and SiC, ten of this method's conduction edges were within about 0.8 eV, as often high as low. MgO's was about 3 eV too low, and that of an oxide of Al and Ti 1.5 eV too high. So a change in the barrier for electrons between insulators was no better than predicting none.", "caveats": ["By our own rule, a cell is partly crystallised if its cations' strongest Bragg peak is over half a perfect crystal's. Glassy ones have 0.15 to 0.4 of it, and some lie between.", "The hybrid's gaps of these glasses can miss those of real films by about 2 eV either way. Silica's is 9.9 eV against a measured 8.9 (Afanas'ev and Stesmans, 2000), and MgO's barriers on GaN are 2.3 eV for holes and 0.1 for electrons, against a measured 1.2 and 2.8 (Supardan and colleagues, 2019)."], "quench_ps": 13.8, "partly_crystallised": false, "density_g_cm3": 4.849, "optical_permittivity_zz": 4.206, "gap_ev": {"r2scan": 4.133, "hse06": 5.209, "dielectric_dependent_pbe0": 5.861, "dielectric_dependent_pbe0_with_vibrations": 5.598}, "cations": {"Al": {"anions_around": 4.25, "median_bond_angstrom": 1.785}, "Zr": {"anions_around": 6.594, "median_bond_angstrom": 2.144}}, "largest_force_left_ev_angstrom": 0.036, "structure_from_learned_potential": {"lattice_angstrom": [[11.445, 0.0, 0.0], [0.0, 11.445, 0.0], [0.0, 0.0, 11.445]], "sites_fractional": [["O", 0.0645, 0.5418, 0.1808], ["O", 0.8993, 0.8596, 0.8012], ["O", 0.1524, 0.3168, 0.1819], ["O", 0.4222, 0.709, 0.6578], ["Zr", 0.2976, 0.3207, 0.6592], ["O", 0.3543, 0.2407, 0.4934], ["O", 0.8739, 0.2383, 0.6627], ["Zr", 0.6686, 0.1305, 0.2469], ["Zr", 0.8947, 0.2522, 0.8399], ["Zr", 0.9534, 0.5434, 0.3192], ["O", 0.3558, 0.1735, 0.7324], ["Al", 0.0468, 0.0542, 0.5174], ["Zr", 0.7532, 0.3892, 0.1923], ["O", 0.5077, 0.1003, 0.9248], ["Zr", 0.8326, 0.8789, 0.6287], ["O", 0.5213, 0.4984, 0.4292], ["Zr", 0.0884, 0.7636, 0.4695], ["Zr", 0.8512, 0.9139, 0.3417], ["Zr", 0.4521, 0.5461, 0.5893], ["Zr", 0.0358, 0.2326, 0.2852], ["O", 0.6817, 0.3044, 0.5507], ["O", 0.8671, 0.8797, 0.1624], ["O", 0.7681, 0.7114, 0.7166], ["O", 0.7559, 0.229, 0.106], ["Zr", 0.29, 0.8045, 0.7355], ["Zr", 0.1704, 0.8357, 0.9997], ["O", 0.4469, 0.8816, 0.8011], ["O", 0.1858, 0.763, 0.6074], ["O", 0.5467, 0.5457, 0.7641], ["O", 0.7684, 0.0376, 0.5185], ["O", 0.94, 0.365, 0.9614], ["Al", 0.2076, 0.4813, 0.4094], ["O", 0.8592, 0.0839, 0.266], ["O", 0.32, 0.9392, 0.9915], ["O", 0.0635, 0.1769, 0.8556], ["O", 0.6754, 0.737, 0.1872], ["Zr", 0.4834, 0.0612, 0.7488], ["Zr", 0.6735, 0.6124, 0.0581], ["O", 0.7822, 0.5888, 0.388], ["O", 0.2934, 0.7185, 0.889], ["O", 0.1101, 0.8892, 0.1742], ["O", 0.6781, 0.2911, 0.3204], ["O", 0.7725, 0.4749, 0.6916], ["O", 0.4508, 0.3295, 0.2879], ["O", 0.347, 0.4417, 0.0691], ["Zr", 0.5865, 0.7433, 0.7362], ["O", 0.9682, 0.0048, 0.6456], ["O", 0.8095, 0.6471, 0.956], ["O", 0.0072, 0.171, 0.1121], ["O", 0.1094, 0.6016, 0.4114], ["O", 0.721, 0.2806, 0.8503], ["O", 0.5164, 0.8208, 0.3958], ["Zr", 0.9946, 0.333, 0.5516], ["Zr", 0.5294, 0.306, 0.4403], ["O", 0.6246, 0.1395, 0.6897], ["O", 0.1524, 0.0983, 0.3395], ["Zr", 0.1202, 0.268, 0.0078], ["O", 0.4905, 0.6129, 0.0252], ["O", 0.2716, 0.1821, 0.0213], ["O", 0.162, 0.8989, 0.8227], ["O", 0.6046, 0.7577, 0.9131], ["Al", 0.1975, 0.4629, 0.1448], ["Zr", 0.3244, 0.0785, 0.4572], ["O", 0.6721, 0.9547, 0.2995], ["Al", 0.7461, 0.1719, 0.5955], ["O", 0.6441, 0.8946, 0.6565], ["O", 0.9343, 0.4897, 0.5079], ["O", 0.3028, 0.7579, 0.1154], ["O", 0.9586, 0.7401, 0.3105], ["O", 0.2962, 0.4803, 0.5333], ["O", 0.8424, 0.54, 0.1447], ["O", 0.5484, 0.1157, 0.403], ["O", 0.1078, 0.3631, 0.4075], ["O", 0.3373, 0.0049, 0.2472], ["Zr", 0.5979, 0.9525, 0.4817], ["Zr", 0.4457, 0.4816, 0.2143], ["Zr", 0.3913, 0.0769, 0.0728], ["Zr", 0.8817, 0.0455, 0.0763], ["O", 0.4367, 0.9922, 0.5687], ["O", 0.3184, 0.4579, 0.7702], ["Al", 0.1865, 0.9655, 0.2766], ["Zr", 0.3833, 0.8105, 0.2641], ["O", 0.2347, 0.8493, 0.3717], ["Al", 0.6549, 0.8859, 0.1574], ["O", 0.1409, 0.4473, 0.995], ["Zr", 0.6113, 0.2434, 0.9862], ["O", 0.91, 0.3661, 0.2833], ["O", 0.8606, 0.0909, 0.8998], ["O", 0.1226, 0.3252, 0.6604], ["Al", 0.8771, 0.7079, 0.8318], ["Zr", 0.439, 0.7912, 0.9814], ["O", 0.1933, 0.0527, 0.5614], ["Zr", 0.9796, 0.5427, 1.0], ["O", 0.9802, 0.1821, 0.4617], ["O", 0.2763, 0.5008, 0.2754], ["O", 0.7506, 0.8244, 0.4618], ["O", 0.7029, 0.0127, 0.0856], ["O", 0.9345, 0.7384, 0.5684], ["O", 0.5011, 0.883, 0.1288], ["O", 0.0055, 0.9311, 0.4312], ["Zr", 0.6164, 0.6553, 0.365], ["O", 0.6264, 0.5231, 0.229], ["O", 0.6204, 0.6433, 0.5571], ["O", 0.9917, 0.6084, 0.8388], ["Zr", 0.0173, 0.0012, 0.8223], ["Zr", 0.6354, 0.3766, 0.7232], ["Al", 0.9918, 0.7881, 0.1682], ["O", 0.4837, 0.3713, 0.6201], ["O", 0.039, 0.7186, 0.0416], ["O", 0.6427, 0.4201, 0.0433], ["Zr", 0.4177, 0.4834, 0.9072], ["O", 0.5319, 0.1717, 0.1375], ["O", 0.0203, 0.954, 0.9913], ["O", 0.4513, 0.6527, 0.2785], ["O", 0.5074, 0.3408, 0.8734], ["Zr", 0.8048, 0.5978, 0.5713]]}, "structure_after_r2scan": {"lattice_angstrom": [[11.505, 0.103, 0.151], [0.103, 11.408, 0.092], [0.151, 0.092, 11.354]], "sites_fractional": [["O", 0.0627, 0.5363, 0.1787], ["O", 0.9, 0.8623, 0.8001], ["O", 0.1508, 0.3118, 0.1793], ["O", 0.4228, 0.7131, 0.6545], ["Zr", 0.2982, 0.3184, 0.6566], ["O", 0.3539, 0.2396, 0.4913], ["O", 0.8717, 0.2405, 0.6645], ["Zr", 0.6677, 0.129, 0.2473], ["Zr", 0.8926, 0.2559, 0.8422], ["Zr", 0.9521, 0.542, 0.3199], ["O", 0.3602, 0.172, 0.7335], ["Al", 0.0523, 0.0539, 0.5069], ["Zr", 0.7527, 0.3895, 0.1929], ["O", 0.5098, 0.1028, 0.9268], ["Zr", 0.8345, 0.883, 0.6281], ["O", 0.5281, 0.4991, 0.4409], ["Zr", 0.0885, 0.7575, 0.4738], ["Zr", 0.8528, 0.911, 0.341], ["Zr", 0.4454, 0.5458, 0.5956], ["Zr", 0.0308, 0.232, 0.2839], ["O", 0.683, 0.3047, 0.5479], ["O", 0.8709, 0.8776, 0.1612], ["O", 0.7685, 0.7145, 0.719], ["O", 0.7535, 0.2293, 0.1055], ["Zr", 0.2937, 0.8142, 0.7283], ["Zr", 0.1732, 0.8402, 0.9979], ["O", 0.4534, 0.8794, 0.8038], ["O", 0.1893, 0.7618, 0.6082], ["O", 0.5415, 0.5467, 0.7641], ["O", 0.7682, 0.0374, 0.5171], ["O", 0.9378, 0.3683, 0.9616], ["Al", 0.2081, 0.4773, 0.4064], ["O", 0.8577, 0.0813, 0.2664], ["O", 0.3221, 0.9417, 0.9908], ["O", 0.0616, 0.178, 0.8535], ["O", 0.6711, 0.7368, 0.1866], ["Zr", 0.4904, 0.0601, 0.7527], ["Zr", 0.6735, 0.6137, 0.0566], ["O", 0.7804, 0.5906, 0.3873], ["O", 0.2988, 0.7224, 0.886], ["O", 0.1113, 0.8917, 0.1747], ["O", 0.678, 0.288, 0.3215], ["O", 0.7663, 0.476, 0.6909], ["O", 0.4575, 0.3404, 0.2865], ["O", 0.3443, 0.4403, 0.0638], ["Zr", 0.5861, 0.7422, 0.7347], ["O", 0.9692, 0.0071, 0.6412], ["O", 0.8142, 0.6535, 0.9597], ["O", 0.0062, 0.1687, 0.1117], ["O", 0.1089, 0.5977, 0.4122], ["O", 0.7186, 0.2819, 0.8528], ["O", 0.5166, 0.8215, 0.3952], ["Zr", 0.9949, 0.3337, 0.5527], ["Zr", 0.5301, 0.3095, 0.4404], ["O", 0.6284, 0.1439, 0.6926], ["O", 0.1413, 0.0918, 0.3486], ["Zr", 0.1198, 0.2646, 0.0042], ["O", 0.4872, 0.6091, 0.0327], ["O", 0.2724, 0.1807, 0.0198], ["O", 0.1651, 0.9044, 0.8202], ["O", 0.6046, 0.747, 0.9146], ["Al", 0.1964, 0.4573, 0.1407], ["Zr", 0.3288, 0.076, 0.4577], ["O", 0.6736, 0.9515, 0.3009], ["Al", 0.7502, 0.1726, 0.5931], ["O", 0.6434, 0.899, 0.6593], ["O", 0.9313, 0.4908, 0.5074], ["O", 0.3065, 0.7604, 0.1179], ["O", 0.9608, 0.7377, 0.3104], ["O", 0.2984, 0.4762, 0.5272], ["O", 0.8415, 0.5391, 0.1446], ["O", 0.5468, 0.1134, 0.4046], ["O", 0.1055, 0.3629, 0.4042], ["O", 0.3339, 0.008, 0.2543], ["Zr", 0.5987, 0.9499, 0.4831], ["Zr", 0.4435, 0.4891, 0.2034], ["Zr", 0.393, 0.0756, 0.0738], ["Zr", 0.8826, 0.0444, 0.0758], ["O", 0.4357, 0.9879, 0.5731], ["O", 0.3211, 0.4637, 0.7592], ["Al", 0.184, 0.9633, 0.2803], ["Zr", 0.3836, 0.8095, 0.2678], ["O", 0.2328, 0.8433, 0.3715], ["Al", 0.6522, 0.8865, 0.1589], ["O", 0.1415, 0.4432, 0.9895], ["Zr", 0.6077, 0.249, 0.9905], ["O", 0.9068, 0.3642, 0.2847], ["O", 0.8616, 0.092, 0.8992], ["O", 0.1237, 0.324, 0.6583], ["Al", 0.8781, 0.7109, 0.8306], ["Zr", 0.439, 0.7905, 0.9826], ["O", 0.1952, 0.0469, 0.5623], ["Zr", 0.9806, 0.5437, 0.9987], ["O", 0.9756, 0.1841, 0.4633], ["O", 0.2738, 0.4984, 0.2686], ["O", 0.7542, 0.8231, 0.4667], ["O", 0.7046, 0.0123, 0.0869], ["O", 0.9364, 0.7364, 0.5725], ["O", 0.5003, 0.8872, 0.1282], ["O", 0.0031, 0.9261, 0.4324], ["Zr", 0.6132, 0.6516, 0.3677], ["O", 0.6247, 0.5231, 0.2305], ["O", 0.6198, 0.6485, 0.5616], ["O", 0.9919, 0.6088, 0.8354], ["Zr", 0.0168, 0.0037, 0.8169], ["Zr", 0.6339, 0.3727, 0.7208], ["Al", 0.9973, 0.7877, 0.1675], ["O", 0.4827, 0.3665, 0.6221], ["O", 0.0482, 0.7181, 0.0407], ["O", 0.6438, 0.423, 0.0441], ["Zr", 0.4109, 0.4901, 0.9016], ["O", 0.5293, 0.1697, 0.1415], ["O", 0.0218, 0.954, 0.989], ["O", 0.4462, 0.6497, 0.2871], ["O", 0.504, 0.3456, 0.8774], ["Zr", 0.8023, 0.6021, 0.5715]]}, "run_times": ["r²SCAN and HSE06 on the channel's crystal in our DFT code (8 atoms): 8 s on 16 vCPUs (Intel Xeon).", "melt, quench and vibrations of the glass with PET-MAD, 6 runs (116 atoms): 927 to 3,151 s each on 4 vCPUs (AMD EPYC, Intel Xeon).", "r²SCAN relaxation of the glass in our DFT code, 6 runs (116 atoms): 116 to 660 s each on 16 vCPUs (AMD EPYC, Intel Xeon).", "levels of the glass in our DFT code, once with HSE06 and twice with dielectric-dependent PBE0, 6 runs (116 atoms): 345 to 671 s each on 16 vCPUs (AMD EPYC, Intel Xeon).", "melt and quench of the insulator on the channel with PET-MAD, 10 runs (267 atoms): 910 to 1,683 s each on 16 vCPUs (AMD EPYC, Intel Xeon).", "r²SCAN relaxation of the stack in our DFT code, 10 runs (363 atoms): 158 to 674 s each on 16 vCPUs (AMD EPYC, Intel Xeon)."]}